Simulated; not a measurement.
{"formula": "TiVIr6", "space_group": "P4/mmm", "property": "optical response and colour of a metal", "method": {"name": "r²SCAN", "program": "dft", "known_error": "In our tests on 21 metals, its reflectance near 633 nm missed the measured one by 4 percentage points in the median, but by 19 to 28 in copper, TiN and AuAl₂, and in an earlier test by 38 in VN."}, "notes": ["The spectrum is that of independent particles, without local fields or spin–orbit coupling. The free electrons' damping isn't calculated, but taken as 0.1 eV. The transitions between bands are smeared by 0.1 eV, and their lifetimes, which would smooth peaks and dips, are left out.", "A reflectance is a flat surface's at normal incidence, and the colour is that of its mirror reflection in daylight. They and ε are means over polarisations. The film is free-standing and has that mean ε, and the sunlight is AM1.5G. The sphere is far smaller than the wavelength, and a value for a range is a mean over photon energy.", "The lowest plasmon is taken as the first energy at which ε₁ rises through zero with an ε₂ under 2, or under 5 if that zero is sharp."], "values": {"unscreened_plasma_energy_of_free_electrons_eV": 5.43, "polarisation_of_plasmon_and_onset": "none, as they are those of the mean ε", "lowest_plasmon_eV": null, "interband_onset_eV": null, "reflectance_percent": {"450 nm": 68, "550 nm": 65, "633 nm": 65, "650 nm": 64}, "permittivity_at_633_nm": {"ε1": 7.6, "ε2": 48}, "interband_ε2": {"0.5 eV": 40, "0.75 eV": 36, "1 eV": 39, "1.25 eV": 52, "1.5 eV": 47, "2 eV": 47, "3 eV": 35, "5 eV": 9.8}, "colour_CIELAB": {"L*": 85, "a*": 1, "b*": -2, "C*": 2}, "sunlight_absorbed_by_an_opaque_piece_percent": 34, "daylight_through_a_10_nm_film_percent": 8, "width_of_hyperbolic_range_eV": 0.0, "absorption_of_a_small_sphere_in_water_um2_per_um3": {"400 to 700 nm": 6.0, "700 to 1350 nm": 2.6}, "mean_interband_ε2_from_800_to_2500_nm": 43}, "structure": {"cell": {"a": 5.418, "c": 3.828}, "sites": [["Ti", "1a", 0, 0, 0], ["V", "1c", 0.5, 0.5, 0], ["Ir", "2f", 0, 0.5, 0], ["Ir", "4k", 0.2537, 0.2537, 0.5]], "relaxed_in": "r²SCAN", "starting_structure": "a calculated one from the Alexandria database"}, "ground_state": {"method": "r²SCAN", "program": "dft", "energy_above_hull_meV_per_atom": 0, "magnetic_order": "none"}, "notes_on_the_results": {"notes": ["The mean ε₁ first rises through zero at 0.76 eV, but with an ε₂ of 43 that is too damped to count as a plasmon. The mean ε has no plasmon up to 24 eV.", "Up to 8 eV, the mean ε₂ of the transitions between bands has a local peak of 52 at 1.2 eV. It is already over 1 at 0.3 eV, the lowest energy that is looked at, so no onset is given.", "At 633 nm, depending on the polarisation, it reflects 63% across c and 67% along c, a contrast of 4 points.", "The absorption of a small sphere of it in water has no strong, clear peak between 0.5 and 5 eV, but rises to 41 μm² per μm³ by 5 eV. The sphere's plasmon needs ε₁ near −3.5 and a small ε₂.", "From 2.03 eV to 2.40 eV, ε₁ is negative for one polarisation and positive for another, and that is the widest of several such stretches. But to count as hyperbolic it has to be larger in size than ε₂ in both, and no such range is 0.05 eV wide. Within that stretch it comes nearest at 2.12 eV, where ε is 6.4 + 46i across c and −0.97 + 45i along c."]}, "run_times": {"this_property": ["r²SCAN single point with independent-particle optics (8 atoms, 504 k-points, 252-point k-mesh for the optics, 142 bands, k·p interpolation between the k-points): 88 s on 4 vCPUs (Intel Xeon)."]}}